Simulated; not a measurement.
{"step": "SiHF3* → SiF3* + H*", "face": "C49-TiSi₂(021)", "about": "Part of a network of reactions for the thermal atomic layer deposition of TiSi2 on itself. The slab was cut from the crystal at rev-vdW-DF2's lattice (a = 3.537, b = 13.585, c = 3.572 Å), and is 8.6 Å thick, with its lowest 56% of atoms held and Si outermost. In rev-vdW-DF2 it had the lowest surface energy, by only 0.1%, of 34 endings of 9 low-index faces that aren't polar, each in its smallest cell, at chemical potentials midway between those of the film's equilibria with its two neighbouring solids. In rev-vdW-DF2's tests of this slab with Cl, CO and an adatom, a finer k-mesh than the energies' moved an energy of adsorption by up to 0.010 eV (0.7%), a wider cell (where the site was the same) by 0.01 eV (0.8%), and more held layers by 0.04 eV (3.3%), where the percentages are of those energies' mean size. By rev-vdW-DF2's static energies this ending would take up more Si even at the film's Si-poor limit, so a lone fragment here binds to a face that would probably be partly covered. The solid TiSi2 of a cycle's reactions is the usual form, against which this one's static energy is -0.015 eV an atom in rev-vdW-DF2. The film is taken to be this form of the crystal, though it may grow in another, or be amorphous.", "method": "Plane-wave PAW DFT in our DFT code. rev-vdW-DF2 made the structures and vibrations, from starts that learned potentials proposed, and r²SCAN+rVV10, optB88-vdW and RPBE are single points on those structures. optB88-vdW is close kin to rev-vdW-DF2, so their agreement shows little, and RPBE has no dispersion, so it binds large fragments too weakly. A star marks what is adsorbed. Each fragment is alone in its cell on a clean face, where a film that grows is crowded and rough. Energies are electronic, with no zero-point energy unless they say so. The slab is Ti30Si60, with its lowest 50 atoms held, in a cell of 1.36 nm² by 27.5 Å, with a dipole correction. Its k-mesh is 2×2 shifted for structures and 3×3 for energies, which are extrapolated from a Gaussian smearing of 0.2 eV. Each energy had a search for lower electronic states. rev-vdW-DF2's also tested for a magnet, and the other methods have spin only where it found one. Wavenumbers are with the slab held still, so by the reduced mass the stretch of a bond to one of its atoms is too low, by up to about half where that atom is much the lighter. Reactants and products are each at their lowest found, and apart, from runs that aren't among those timed here. For a metal complex that any cycle doses, a whole silane, H2, O2, O3 and N2O, that is only among the forms in which it lands from the gas. Free molecules and solids were relaxed in rev-vdW-DF2 too, in cells and meshes of their own, and each method has one cutoff for them and the slab. Atoms count as bonded within 1.22 times the sum of their covalent radii plus 0.1 Å, and hollows of different stacking aren't told apart.", "search": "The learned potential PET-MAD began 18 scans and 40 guesses with the bonds half made, and refined the lowest, which it also tried at 24 other places. Another learned potential climbed from 32 copies of the lowest tops. DFT tried 4 of the lowest paths, and a lower one may exist. Moves between sites and conformers are taken to be faster than the step. One calculator jumped between all these structures, which is the likely cause of any warning on its trajectory's energy.", "known_errors": ["Against 15 barriers of small molecules on Ru, Rh, Ir and NiAl, derived from measurements (three are those of functionals that match molecular beams, one of them RPBE), the mean absolute error was 0.41 eV (46% of the mean size) in rev-vdW-DF2, 0.50 (55%) in r²SCAN+rVV10, 0.35 (39%) in optB88-vdW and 0.16 (18%) in RPBE. On average rev-vdW-DF2 put the 7 from the gas 0.56 eV (77%) too low, the 5 splittings on the surface 0.29 eV (31%) too low and the 3 recombinations 0.28 eV (22%) too high. In rev-vdW-DF2, 29 differences between them of over 0.2 eV (0.87 on average) were 58% off, and 86% had the right sign. So rev-vdW-DF2 missed our pass mark (0.2 eV and 25%, with differences under 50% off and 85% right in sign). RPBE met it. Trends between faces are barely tested. No measured case had a halogen, a precursor or a large ligand, or was on Mo or a silicide.", "A random 162 steps were searched again on PET-MAD alone, about three times as hard and from another seed. In rev-vdW-DF2 its top was over 0.1 eV lower (about 14% of a typical barrier) in 24, and that much higher in 11. Only 10 of the lower ones were converged saddles that lead to the products, and those were at most 0.5 eV lower.", "As a test of the program alone, VASP made r²SCAN+rVV10 single points on the same structures for 1099 steps of smaller fragments without spin. Its barriers differed from our DFT code's by a mean 0.004 eV (0.6% of their mean size), and by at most 0.03."], "outcome": "The top is a saddle that was converged on DFT's forces, with a negative curvature along its mode. DFT relaxations from its two sides gave the structures before and after it. Those could stop at 0.05 eV/Å, so either may be a shelf and no true minimum. The saddle's mode hardly changes the reacting Si–H distance, so it's mainly another motion, such as a turn, a slide or an approach to the slab.", "top_above_the_reactants_eV": {"rev-vdW-DF2": 0.22, "r²SCAN+rVV10": 0.19, "optB88-vdW": 0.26, "RPBE": 0.5, "range": "0.31 eV, 106% of their mean size (0.07 eV without RPBE)"}, "top_above_the_free_molecule_eV": {"rev-vdW-DF2": 0.02, "r²SCAN+rVV10": -0.03, "optB88-vdW": -0.01, "RPBE": 0.56, "range": "0.59 eV, 381% of their mean size (0.05 eV without RPBE)", "signs": "too near zero to tell"}, "reaction_energy_eV": {"rev-vdW-DF2": -0.76, "r²SCAN+rVV10": -0.95, "optB88-vdW": -0.7, "RPBE": -0.43, "range": "0.52 eV, 73% of their mean size (0.25 eV without RPBE)", "signs": "agree"}, "rates": {"about": "By transition-state theory, at kT/h over the highest in free energy of the top and the two sides, with no tunnelling, diffusion or count of equivalent paths. Where two fragments meet, a constant is per site, and is to be multiplied by both coverages. The adsorbate's atoms vibrate harmonically on a rigid slab, with imaginary modes and those under 50 cm⁻¹ raised to that, which understates the entropy of what is loosely bound.", "°C": [200, 300, 400], "forward": {"rev-vdW-DF2_zero_point_change_to_the_top_eV": -0.02, "rev-vdW-DF2_prefactor_over_the_top_at_300_°C_per_s": "3.3e+11", "log10_rate_constant_per_s": {"rev-vdW-DF2": [9.4, 9.7, 10.0], "r²SCAN+rVV10": [9.7, 10.0, 10.2], "optB88-vdW": [9.0, 9.4, 9.7], "RPBE": [6.4, 7.3, 7.9], "range": [3.3, 2.7, 2.3], "range_without_RPBE": [0.7, 0.6, 0.5]}}, "backward": {"rev-vdW-DF2_zero_point_change_to_the_top_eV": 0.03, "rev-vdW-DF2_prefactor_over_the_top_at_300_°C_per_s": "4.2e+12", "log10_rate_constant_per_s": {"rev-vdW-DF2": [1.9, 3.7, 5.1], "r²SCAN+rVV10": [0.1, 2.3, 3.8], "optB88-vdW": [2.0, 3.9, 5.2], "RPBE": [2.3, 4.1, 5.4], "range": [2.2, 1.8, 1.6], "range_without_RPBE": [1.9, 1.6, 1.4]}}, "from_the_gas": {"about": "Of an ideal gas that is trapped at every collision, and then either leaves or takes this step, on 15 sites a nm².", "collisions_per_site_and_s_at_10_Pa": [8700.0, 7900.0, 7300.0], "log10_chance_per_collision": {"rev-vdW-DF2": [-4.0, -3.8, -3.7], "r²SCAN+rVV10": [-3.5, -3.4, -3.3], "optB88-vdW": [-3.8, -3.6, -3.5], "RPBE": [-9.8, -8.6, -7.7], "range": [6.3, 5.2, 4.4], "range_without_RPBE": [0.5, 0.4, 0.4]}}}, "in_rev-vdW-DF2": {"apart": {"SiHF3*": "no bond to the slab", "SiF3*": "Si to 1 Si", "H*": "H to 1 Si"}, "along_the_path": {"before": {"eV_against_the_top_on_the_structures_mesh": -0.18, "parting_Si2–H3_Å": 1.47, "bonded": "no bond to the slab"}, "top": {"eV_against_the_top_on_the_structures_mesh": 0.0, "parting_Si2–H3_Å": 1.51, "bonded": "H to 1 Ti"}, "after": {"eV_against_the_top_on_the_structures_mesh": -0.15, "parting_Si2–H3_Å": 2.61, "bonded": "Si to 1 Si and 1 Ti; H to 1 Si and 1 Ti"}}, "at_the_top": {"bonds_to_the_slab_Å": {"H3–Ti(s)": [1.95]}, "own_bonds_Å": {"F1–Si2": 1.59, "Si2–H3": 1.51, "Si2–F4": 1.59, "Si2–F5": 1.59}, "bader_charge_e": -0.17, "bader_charges_e": {"F1": -0.84, "Si2": 3.1, "H3": -0.71, "F4": -0.86, "F5": -0.86}, "work_function_eV": {"clean": 4.95, "with_it": 5.16}, "d_band_centre_of_the_bonded_atoms_when_clean_eV": 1.01, "largest_move_of_a_slab_atom_Å": 0.14, "wavenumbers_cm-1": "35i 19 46 50 120 138 270 299 367 497 755 902 943 1019 2026", "structure_Å": "F1 0.00 0.00 3.31; Si2 -0.69 -0.87 2.16; H3 0.13 -0.32 1.01; F4 -0.36 -2.38 2.51; F5 -2.24 -0.57 2.29; Ti(s) -0.10 -0.32 -0.92"}}, "notes": ["SiHF3* is taken as it lands from the gas, with no full bond from its Si to the slab. A form with one may be much lower, and may be the one in which it lands on another face."], "run_times": ["a search for a fragment's poses with the learned potential PET-MAD (95 atoms): 555 s on 16 vCPUs (AMD EPYC).", "a search for a step's saddles with the learned potential PET-MAD (95 atoms): 835 s on 16 vCPUs (AMD EPYC).", "rev-vdW-DF2 search for a saddle and its ends in our DFT code, with the learned potential PET-MAD choosing the steps, 2 runs (95 atoms): 823 to 1,615 s each on 16 vCPUs (AMD EPYC, Intel Xeon).", "rev-vdW-DF2 relaxation of a slab in our DFT code (90 atoms): 52 s on 16 vCPUs (Intel Xeon).", "rev-vdW-DF2 single point on a slab in our DFT code, with a search for lower electronic states, 3 runs (90 to 95 atoms): 22 to 367 s each on 16 vCPUs (AMD EPYC, Intel Xeon).", "r²SCAN+rVV10 single point on a slab in our DFT code, with a search for lower electronic states, 2 runs (90 to 95 atoms): 124 to 136 s each on 16 vCPUs (AMD EPYC).", "optB88-vdW single point on a slab in our DFT code, with a search for lower electronic states, 2 runs (90 to 95 atoms): 68 to 152 s each on 16 vCPUs (Intel Xeon).", "RPBE single point on a slab in our DFT code, with a search for lower electronic states, 2 runs (90 to 95 atoms): 38 to 89 s each on 16 vCPUs (AMD EPYC, Intel Xeon).", "searches for saddles and their ends with a learned potential, and not DFT (95 atoms): 25 s on one shared H100.", "rev-vdW-DF2 force constants of an adsorbate by finite differences in our DFT code (95 atoms): 1,111 s on 16 vCPUs (Intel Xeon)."]}